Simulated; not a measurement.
{"material": "amorphous La₅₁Ti₃₂Al₁₇ oxide", "family": "optical oxide films and glasses", "design": {"base": "La", "second": "Al", "second_percent": 17, "third": "Ti", "third_percent": 32, "fourth": null, "fourth_percent": 0}, "nominal_atomic_percent": {"Al": 6.39, "La": 19.17, "O": 62.41, "Ti": 12.03}, "method": "One cell of this glass, which learned potentials quenched from the melt and DFT then relaxed. One cell's values scatter about the glass's. Springs kept the hot anions from pairing. So fast a quench leaves more disorder than a real glass has, and the composition may really crystallise or unmix. VASP then calculated the cells in r²SCAN+rVV10 at one k-point, without spin. A cell counts as relaxed if no force is over 0.15 eV/Å. A learned potential proposes how the ions follow a strain or a field, and directions in which it slides are pinned. That can leave one cell's modulus a fifth too high. The moduli are Voigt's averages, an upper bound. Neighbours are counted within 1.32 times the cation's usual distance to its three nearest anions, and their means are over the cations. The mean bond length averages each kind of bond's median. The formation energy is from the elements' crystals and molecules, whose runs had their own cutoff and k-meshes, with no correction. The electrons' responses are plain r²SCAN's. The spectrum is of independent electrons on a finer mesh, with the empty bands raised by HSE06's shift. Tauc's line is fitted where α is 30,000 to 200,000 per cm, and no gap is given where it ends well below the cells' lowest transitions. The index is at 633 nm, from ε∞ in a finite field, with that spectrum's dispersion.", "check_against_measurements": {"summary": "Against measurements on dense films and bulk glasses of oxides and oxynitrides, this method's mean error, and its root-mean-square error in a change, were: density 1% low and 5% (45 cases); Young's modulus 18% low and 21% (29 cases); index 1% high and 3% (34 cases); dielectric constant κ 3% low and 37% (76 cases); Tauc gap 13% low and 23% (31 cases, and 1 with no value). Over amorphous materials of all sorts, they were 1% high and 2% for 50 bond lengths, and 1% high and 13% for 53 coordination numbers. No formation energy or thermal conductivity was compared.", "properties": {"density": {"bar": "met", "least_change_taken_as_resolved": "12%"}, "Young's modulus": {"bar": "missed, with an error in a change of 21% (23% among films), against a bar of 11% and 64% for predicting no change", "least_change_taken_as_resolved": "26%"}, "refractive index": {"bar": "missed, with an error in a change of 4.1% among films, against a bar of 3.5% and 19% for predicting no change", "least_change_taken_as_resolved": "7%"}, "dielectric constant κ": {"bar": "missed, with an error in a change of 37% (45% among films), against a bar of 15% and 90% for predicting no change", "least_change_taken_as_resolved": "57%"}, "Tauc gap": {"bar": "missed, with an error in a change of 23%, against a bar of 9% and 39% for predicting no change", "least_change_taken_as_resolved": "26%"}, "mean bond length": {"bar": "missed, with an error in a change of 2.7% among films, against a bar of 2% and 22% for predicting no change", "least_change_taken_as_resolved": "4%"}, "mean coordination number": {"bar": "missed, with an error in a change of 13% (15% among films), against a bar of 10% and 69% for predicting no change", "least_change_taken_as_resolved": "17%"}}}, "known_limit": "In the comparison with measurements, five of nine films with much La or Zr had a calculated κ of 1.6 to 1.8 times the measured one, though two of LaLuO₃ had a third too little. So a rise in κ that comes from adding either may not be real.", "atoms_in_the_cell": {"Al": 6, "La": 20, "O": 65, "Ti": 13}, "density_g_per_cm3": 5.238, "youngs_modulus_gpa": 92.065, "mean_coordination": 6.256, "mean_bond_length_angstrom": 2.276, "formation_energy_ev_per_atom": -3.568, "static_dielectric_constant": 24.184, "refractive_index": 2.087, "tauc_gap_ev": 4.641, "bulk_modulus_gpa": 88.261, "shear_modulus_gpa": 34.712, "electronic_dielectric_constant": 4.196, "hse06_gap_between_levels_at_gamma_ev": 4.509, "failures": [], "structure_from_the_learned_potential": {"cubic_cell_side_angstrom": 11.38, "positions_angstrom": {"Al": [[4.158, 8.5, 1.164], [4.324, 10.279, 10.261], [0.797, 2.525, 7.309], [8.379, 11.256, 6.013], [5.469, 4.289, 10.589], [5.821, 10.917, 7.721]], "La": [[2.984, 4.831, 8.477], [9.332, 11.357, 2.753], [4.621, 4.785, 2.551], [1.553, 8.271, 8.1], [0.206, 3.793, 2.3], [7.218, 2.187, 9.057], [6.242, 1.841, 4.16], [6.359, 8.615, 3.974], [9.922, 8.571, 5.326], [6.762, 5.112, 6.868], [1.255, 10.307, 0.277], [2.935, 2.394, 0.134], [11.194, 5.422, 5.862], [7.552, 9.91, 0.155], [1.571, 8.383, 3.554], [2.211, 6.339, 0.327], [10.299, 11.032, 8.853], [10.782, 4.648, 9.819], [0.659, 11.377, 5.636], [9.987, 7.286, 1.181]], "O": [[3.623, 8.438, 5.009], [9.261, 4.425, 7.129], [8.823, 5.204, 2.058], [5.435, 9.699, 8.979], [7.09, 7.286, 8.238], [6.692, 2.903, 2.044], [10.808, 2.292, 6.206], [0.688, 4.146, 7.889], [1.237, 4.018, 4.556], [4.856, 11.228, 4.304], [3.02, 0.058, 9.916], [4.786, 6.932, 0.211], [5.613, 7.123, 5.988], [0.704, 8.317, 1.251], [3.376, 5.658, 4.285], [8.814, 9.231, 1.985], [2.923, 10.801, 6.945], [10.989, 10.249, 3.836], [10.026, 7.525, 7.555], [2.769, 2.565, 9.136], [3.37, 8.995, 10.975], [6.576, 4.418, 4.417], [9.355, 4.151, 4.48], [1.444, 6.273, 9.507], [9.668, 1.829, 9.368], [8.181, 6.792, 4.884], [9.801, 6.659, 10.154], [5.495, 9.718, 6.454], [6.548, 6.463, 2.752], [8.552, 1.248, 4.893], [4.049, 2.969, 4.104], [1.872, 0.884, 1.865], [11.134, 6.93, 3.98], [7.771, 1.103, 11.217], [2.464, 4.151, 1.658], [3.992, 7.335, 7.972], [5.453, 11.109, 11.306], [6.976, 0.271, 2.282], [2.409, 2.453, 6.474], [2.008, 6.379, 6.492], [0.053, 5.424, 0.751], [7.723, 7.571, 11.269], [8.707, 3.654, 10.854], [3.26, 7.354, 2.195], [10.329, 0.069, 0.207], [9.458, 2.459, 1.695], [3.754, 4.619, 10.708], [9.943, 10.729, 6.578], [5.477, 2.54, 10.943], [0.959, 0.91, 8.021], [7.468, 0.075, 7.522], [4.897, 0.974, 8.04], [7.33, 2.786, 6.594], [0.777, 9.029, 6.052], [4.472, 1.421, 1.898], [6.052, 4.321, 8.945], [6.491, 4.962, 0.486], [4.203, 4.77, 6.456], [2.399, 10.772, 4.259], [8.793, 9.357, 9.51], [7.974, 9.98, 4.861], [0.551, 9.633, 9.61], [5.878, 8.743, 1.616], [0.154, 2.706, 11.325], [3.364, 10.002, 1.918]], "Ti": [[6.423, 6.872, 0.869], [2.943, 3.763, 5.218], [7.93, 5.414, 3.786], [9.89, 1.831, 11.243], [8.873, 7.652, 8.97], [3.32, 0.19, 2.734], [2.996, 0.991, 8.306], [8.098, 3.767, 1.165], [6.162, 1.23, 0.891], [3.79, 10.233, 5.455], [3.701, 6.578, 5.783], [5.548, 8.12, 7.639], [9.096, 3.009, 5.921]]}}, "structure_relaxed_by_dft": {"cubic_cell_side_angstrom": 11.342, "positions_angstrom": {"Al": [[4.129, 8.476, 1.153], [4.302, 10.246, 10.229], [0.812, 2.51, 7.286], [8.356, 11.215, 6.001], [5.453, 4.294, 10.558], [5.815, 10.882, 7.705]], "La": [[2.99, 4.822, 8.443], [9.297, 11.32, 2.748], [4.599, 4.755, 2.513], [1.539, 8.221, 8.073], [0.176, 3.796, 2.297], [7.187, 2.194, 9.024], [6.231, 1.848, 4.154], [6.31, 8.621, 3.966], [9.876, 8.537, 5.277], [6.771, 5.11, 6.837], [1.244, 10.278, 0.284], [2.882, 2.385, 0.126], [11.128, 5.406, 5.844], [7.537, 9.889, 0.144], [1.572, 8.356, 3.549], [2.184, 6.321, 0.329], [10.268, 11.009, 8.826], [10.728, 4.626, 9.751], [0.663, 11.332, 5.629], [9.953, 7.26, 1.199]], "O": [[3.643, 8.416, 4.964], [9.233, 4.399, 7.15], [8.822, 5.171, 2.072], [5.414, 9.664, 8.954], [7.077, 7.253, 8.211], [6.664, 2.894, 2.046], [10.788, 2.259, 6.188], [0.69, 4.134, 7.842], [1.221, 4.002, 4.544], [4.856, 11.189, 4.289], [3.008, 0.081, 9.918], [4.768, 6.915, 0.18], [5.599, 7.106, 5.968], [0.703, 8.282, 1.242], [3.382, 5.62, 4.263], [8.759, 9.18, 2.004], [2.919, 10.752, 6.947], [10.972, 10.217, 3.801], [10.016, 7.497, 7.511], [2.721, 2.564, 9.103], [3.342, 8.961, 10.93], [6.54, 4.402, 4.402], [9.326, 4.118, 4.484], [1.434, 6.243, 9.463], [9.659, 1.86, 9.333], [8.174, 6.714, 4.948], [9.77, 6.649, 10.117], [5.492, 9.685, 6.437], [6.558, 6.466, 2.76], [8.537, 1.238, 4.88], [4.024, 2.928, 4.079], [1.84, 0.887, 1.873], [11.069, 6.905, 3.91], [7.747, 1.08, 11.155], [2.441, 4.137, 1.666], [3.969, 7.308, 7.939], [5.435, 11.06, 11.278], [6.962, 0.28, 2.278], [2.414, 2.423, 6.447], [1.991, 6.351, 6.443], [0.037, 5.406, 0.735], [7.688, 7.551, 11.21], [8.664, 3.645, 10.814], [3.269, 7.314, 2.19], [10.288, 0.059, 0.193], [9.426, 2.44, 1.7], [3.737, 4.604, 10.692], [9.914, 10.672, 6.552], [5.476, 2.545, 10.908], [0.964, 0.896, 7.998], [7.457, 0.093, 7.508], [4.887, 0.971, 8.035], [7.297, 2.776, 6.553], [0.78, 8.977, 6.01], [4.443, 1.417, 1.862], [6.032, 4.328, 8.915], [6.465, 4.953, 0.51], [4.199, 4.749, 6.429], [2.403, 10.748, 4.256], [8.756, 9.338, 9.461], [7.941, 9.948, 4.849], [0.559, 9.618, 9.57], [5.843, 8.716, 1.606], [0.165, 2.693, 11.284], [3.323, 9.967, 1.914]], "Ti": [[6.395, 6.881, 0.867], [2.933, 3.751, 5.191], [7.891, 5.404, 3.78], [9.86, 1.826, 11.208], [8.854, 7.631, 8.923], [3.302, 0.206, 2.725], [2.985, 0.982, 8.287], [8.064, 3.76, 1.165], [6.128, 1.227, 0.88], [3.782, 10.2, 5.442], [3.705, 6.547, 5.758], [5.535, 8.088, 7.623], [9.075, 2.981, 5.918]]}}, "run_times": ["melt and quench on the learned potential PET-MAD-S 1.6 (with VASP's single points, to correct its pressure), 6 runs (101 to 104 atoms): 5,690 to 7,862 s each on 4 vCPUs (AMD EPYC, Intel Xeon).", "r²SCAN+rVV10 relaxation in VASP, 6 runs (101 to 104 atoms): 678 to 3,840 s each on 16 vCPUs (AMD EPYC, Intel Xeon).", "r²SCAN response to a field in VASP, 4 runs (101 to 104 atoms): 2,315 to 5,054 s each on 16 vCPUs (AMD EPYC, Intel Xeon).", "r²SCAN+rVV10 force constants in VASP, 4 runs (101 to 104 atoms): 953 to 1,773 s each on 16 vCPUs (AMD EPYC, Intel Xeon).", "r²SCAN+rVV10 elastic constants in VASP, 6 runs (101 to 104 atoms): 1,427 to 3,590 s each on 16 vCPUs (AMD EPYC, Intel Xeon).", "HSE06 levels in VASP, 4 runs (101 to 104 atoms): 304 to 617 s each on 16 vCPUs (AMD EPYC, Intel Xeon).", "r²SCAN optical spectrum in VASP, 4 runs (101 to 104 atoms): 1,102 to 1,531 s each on 16 vCPUs (AMD EPYC, Intel Xeon)."]}